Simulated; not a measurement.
{"series": "on a free monolayer of h-BN: HY dissociates at a bond to H", "what_changes": "the molecule HY", "about": "These values are gathered from the members' own records, and the series may have further members that aren't given here. A pair of members is compared in the methods that have both. The methods disagree on it if two put it in opposite orders, each by more than any stated margin, and it's otherwise too close to tell if one is within that margin. Signs are counted likewise. A percentage is null where the mean size is within the margin. Agreement between methods doesn't show that they're right.", "quantities": [{"quantity": "the barrier from the lowest earlier minimum on the surface to the saddle, in eV", "methods_and_checks": ["Plane-wave PAW DFT on slabs in VASP 6.6.1, with no zero-point terms. A learned potential proposed the structures, r²SCAN+rVV10 converged them, and any other method is a single point on those. This sort of step missed our check against measurements. Against 2 measured activation energies of water's and methanol's sticking on Si(001), with zero-point terms added, r²SCAN+rVV10 was off by 0.45 eV on average (123% of their mean size), and too low in each. On the same structures the error was 0.27 eV (74%) in HSE06-D3(BJ), 0.33 eV (92%) in rev-vdW-DF2, 0.15 eV (40%) in RPBE. An apparent activation energy of sticking is only a rough measure of the saddle's energy from the gas. No precursor was checked. These checks, and any counts of repeated searches, are from calculations in our DFT code, another code. On our DFT code's structures for 81 cases, VASP's barriers and energies differed from that code's by a mean 0.016 eV in r²SCAN+rVV10 (1.4% of their mean size), by 0.009 eV or less in HSE06-D3(BJ) and RPBE (under 1%), and by 0.031 eV in rev-vdW-DF2 (3%). In the 38 quickest of 64 cases that were repeated whole, r²SCAN+rVV10's values differed by a median 0.013 eV (1%). But three of those searches ended with another path or site, and had values up to fourfold, or 1.5 eV, apart. RPBE has no dispersion term, so can put a state that dispersion binds, as it does a large adsorbed molecule, far too high. The methods' agreement is therefore also counted without it."], "members": [{"member": "H₂O", "r²SCAN+rVV10": 1.53, "HSE06-D3(BJ)": 1.59, "rev-vdW-DF2": 1.45, "RPBE": 1.69}, {"member": "H₂S", "r²SCAN+rVV10": 1.67, "HSE06-D3(BJ)": 1.7, "rev-vdW-DF2": 1.58, "RPBE": 1.77}, {"member": "NH₃", "r²SCAN+rVV10": 1.8, "HSE06-D3(BJ)": 1.8, "rev-vdW-DF2": 1.68, "RPBE": 1.93}], "agreement": {"margin": 0.03, "all methods but RPBE": {"on_each_member's_sign": {"agree": 3, "disagree": 0}, "on_each_pair's_order": {"agree": 3, "disagree": 0}}, "all methods": {"on_each_member's_sign": {"agree": 3, "disagree": 0}, "on_each_pair's_order": {"agree": 3, "disagree": 0}}, "HSE06-D3(BJ) against r²SCAN+rVV10": {"on_each_member's_sign": {"agree": 3, "disagree": 0}, "on_each_pair's_order": {"agree": 3, "disagree": 0}, "mean_difference": 0.03, "mean_absolute_difference_as_percent_of_the_mean_size": 1.8, "mean_absolute_difference_in_changes_between_members_as_percent_of_their_mean_size": 22.2}, "rev-vdW-DF2 against r²SCAN+rVV10": {"on_each_member's_sign": {"agree": 3, "disagree": 0}, "on_each_pair's_order": {"agree": 3, "disagree": 0}, "mean_difference": -0.0967, "mean_absolute_difference_as_percent_of_the_mean_size": 5.8, "mean_absolute_difference_in_changes_between_members_as_percent_of_their_mean_size": 14.8}, "RPBE against r²SCAN+rVV10": {"on_each_member's_sign": {"agree": 3, "disagree": 0}, "on_each_pair's_order": {"agree": 3, "disagree": 0}, "mean_difference": 0.13, "mean_absolute_difference_as_percent_of_the_mean_size": 7.8, "mean_absolute_difference_in_changes_between_members_as_percent_of_their_mean_size": 22.2}}}, {"quantity": "the largest rise on the whole way from the reactants to the products, any desorption included, in eV", "methods_and_checks": ["Plane-wave PAW DFT on slabs in VASP 6.6.1, with no zero-point terms. A learned potential proposed the structures, r²SCAN+rVV10 converged them, and any other method is a single point on those. This sort of step missed our check against measurements. Against 2 measured activation energies of water's and methanol's sticking on Si(001), with zero-point terms added, r²SCAN+rVV10 was off by 0.45 eV on average (123% of their mean size), and too low in each. On the same structures the error was 0.27 eV (74%) in HSE06-D3(BJ), 0.33 eV (92%) in rev-vdW-DF2, 0.15 eV (40%) in RPBE. An apparent activation energy of sticking is only a rough measure of the saddle's energy from the gas. No precursor was checked. These checks, and any counts of repeated searches, are from calculations in our DFT code, another code. On our DFT code's structures for 81 cases, VASP's barriers and energies differed from that code's by a mean 0.016 eV in r²SCAN+rVV10 (1.4% of their mean size), by 0.009 eV or less in HSE06-D3(BJ) and RPBE (under 1%), and by 0.031 eV in rev-vdW-DF2 (3%). In the 38 quickest of 64 cases that were repeated whole, r²SCAN+rVV10's values differed by a median 0.013 eV (1%). But three of those searches ended with another path or site, and had values up to fourfold, or 1.5 eV, apart. RPBE has no dispersion term, so can put a state that dispersion binds, as it does a large adsorbed molecule, far too high. The methods' agreement is therefore also counted without it."], "members": [{"member": "H₂O", "r²SCAN+rVV10": 1.53, "HSE06-D3(BJ)": 1.59, "rev-vdW-DF2": 1.45, "RPBE": 1.72}, {"member": "H₂S", "r²SCAN+rVV10": 1.67, "HSE06-D3(BJ)": 1.7, "rev-vdW-DF2": 1.58, "RPBE": 1.86}, {"member": "NH₃", "r²SCAN+rVV10": 1.8, "HSE06-D3(BJ)": 1.8, "rev-vdW-DF2": 1.68, "RPBE": 2.0}], "agreement": {"margin": 0.03, "all methods but RPBE": {"on_each_member's_sign": {"agree": 3, "disagree": 0}, "on_each_pair's_order": {"agree": 3, "disagree": 0}}, "all methods": {"on_each_member's_sign": {"agree": 3, "disagree": 0}, "on_each_pair's_order": {"agree": 3, "disagree": 0}}, "HSE06-D3(BJ) against r²SCAN+rVV10": {"on_each_member's_sign": {"agree": 3, "disagree": 0}, "on_each_pair's_order": {"agree": 3, "disagree": 0}, "mean_difference": 0.03, "mean_absolute_difference_as_percent_of_the_mean_size": 1.8, "mean_absolute_difference_in_changes_between_members_as_percent_of_their_mean_size": 22.2}, "rev-vdW-DF2 against r²SCAN+rVV10": {"on_each_member's_sign": {"agree": 3, "disagree": 0}, "on_each_pair's_order": {"agree": 3, "disagree": 0}, "mean_difference": -0.0967, "mean_absolute_difference_as_percent_of_the_mean_size": 5.8, "mean_absolute_difference_in_changes_between_members_as_percent_of_their_mean_size": 14.8}, "RPBE against r²SCAN+rVV10": {"on_each_member's_sign": {"agree": 3, "disagree": 0}, "on_each_pair's_order": {"agree": 3, "disagree": 0}, "mean_difference": 0.193, "mean_absolute_difference_as_percent_of_the_mean_size": 11.6, "mean_absolute_difference_in_changes_between_members_as_percent_of_their_mean_size": 3.7}}}, {"quantity": "the saddle's energy from the gas, in eV", "methods_and_checks": ["Plane-wave PAW DFT on slabs in VASP 6.6.1, with no zero-point terms. A learned potential proposed the structures, r²SCAN+rVV10 converged them, and any other method is a single point on those. This sort of step missed our check against measurements. Against 2 measured activation energies of water's and methanol's sticking on Si(001), with zero-point terms added, r²SCAN+rVV10 was off by 0.45 eV on average (123% of their mean size), and too low in each. On the same structures the error was 0.27 eV (74%) in HSE06-D3(BJ), 0.33 eV (92%) in rev-vdW-DF2, 0.15 eV (40%) in RPBE. An apparent activation energy of sticking is only a rough measure of the saddle's energy from the gas. No precursor was checked. These checks, and any counts of repeated searches, are from calculations in our DFT code, another code. On our DFT code's structures for 81 cases, VASP's barriers and energies differed from that code's by a mean 0.016 eV in r²SCAN+rVV10 (1.4% of their mean size), by 0.009 eV or less in HSE06-D3(BJ) and RPBE (under 1%), and by 0.031 eV in rev-vdW-DF2 (3%). In the 38 quickest of 64 cases that were repeated whole, r²SCAN+rVV10's values differed by a median 0.013 eV (1%). But three of those searches ended with another path or site, and had values up to fourfold, or 1.5 eV, apart. RPBE has no dispersion term, so can put a state that dispersion binds, as it does a large adsorbed molecule, far too high. The methods' agreement is therefore also counted without it."], "members": [{"member": "H₂O", "r²SCAN+rVV10": 1.38, "HSE06-D3(BJ)": 1.46, "rev-vdW-DF2": 1.32, "RPBE": 1.72}, {"member": "H₂S", "r²SCAN+rVV10": 1.5, "HSE06-D3(BJ)": 1.52, "rev-vdW-DF2": 1.42, "RPBE": 1.86}, {"member": "NH₃", "r²SCAN+rVV10": 1.66, "HSE06-D3(BJ)": 1.67, "rev-vdW-DF2": 1.56, "RPBE": 2.0}], "agreement": {"margin": 0.03, "all methods but RPBE": {"on_each_member's_sign": {"agree": 3, "disagree": 0}, "on_each_pair's_order": {"agree": 3, "disagree": 0}}, "all methods": {"on_each_member's_sign": {"agree": 3, "disagree": 0}, "on_each_pair's_order": {"agree": 3, "disagree": 0}}, "HSE06-D3(BJ) against r²SCAN+rVV10": {"on_each_member's_sign": {"agree": 3, "disagree": 0}, "on_each_pair's_order": {"agree": 3, "disagree": 0}, "mean_difference": 0.0367, "mean_absolute_difference_as_percent_of_the_mean_size": 2.4, "mean_absolute_difference_in_changes_between_members_as_percent_of_their_mean_size": 25.0}, "rev-vdW-DF2 against r²SCAN+rVV10": {"on_each_member's_sign": {"agree": 3, "disagree": 0}, "on_each_pair's_order": {"agree": 3, "disagree": 0}, "mean_difference": -0.08, "mean_absolute_difference_as_percent_of_the_mean_size": 5.3, "mean_absolute_difference_in_changes_between_members_as_percent_of_their_mean_size": 14.3}, "RPBE against r²SCAN+rVV10": {"on_each_member's_sign": {"agree": 3, "disagree": 0}, "on_each_pair's_order": {"agree": 3, "disagree": 0}, "mean_difference": 0.347, "mean_absolute_difference_as_percent_of_the_mean_size": 22.9, "mean_absolute_difference_in_changes_between_members_as_percent_of_their_mean_size": 7.1}}}, {"quantity": "the adsorption energy, in eV", "methods_and_checks": ["Plane-wave PAW DFT on slabs in VASP 6.6.1, with no zero-point terms. A learned potential proposed the structures, r²SCAN+rVV10 converged them, and any other method is a single point on those. This sort of step missed our check against measurements. Against 2 measured activation energies of water's and methanol's sticking on Si(001), with zero-point terms added, r²SCAN+rVV10 was off by 0.45 eV on average (123% of their mean size), and too low in each. On the same structures the error was 0.27 eV (74%) in HSE06-D3(BJ), 0.33 eV (92%) in rev-vdW-DF2, 0.15 eV (40%) in RPBE. An apparent activation energy of sticking is only a rough measure of the saddle's energy from the gas. No precursor was checked. These checks, and any counts of repeated searches, are from calculations in our DFT code, another code. On our DFT code's structures for 81 cases, VASP's barriers and energies differed from that code's by a mean 0.016 eV in r²SCAN+rVV10 (1.4% of their mean size), by 0.009 eV or less in HSE06-D3(BJ) and RPBE (under 1%), and by 0.031 eV in rev-vdW-DF2 (3%). In the 38 quickest of 64 cases that were repeated whole, r²SCAN+rVV10's values differed by a median 0.013 eV (1%). But three of those searches ended with another path or site, and had values up to fourfold, or 1.5 eV, apart. RPBE has no dispersion term, so can put a state that dispersion binds, as it does a large adsorbed molecule, far too high. The methods' agreement is therefore also counted without it."], "members": [{"member": "H₂O", "r²SCAN+rVV10": -0.15, "HSE06-D3(BJ)": -0.13, "rev-vdW-DF2": -0.14, "RPBE": 0.03}, {"member": "H₂S", "r²SCAN+rVV10": -0.16, "HSE06-D3(BJ)": -0.18, "rev-vdW-DF2": -0.16, "RPBE": 0.09}, {"member": "NH₃", "r²SCAN+rVV10": -0.13, "HSE06-D3(BJ)": -0.12, "rev-vdW-DF2": -0.12, "RPBE": 0.07}], "agreement": {"margin": 0.03, "all methods but RPBE": {"on_each_member's_sign": {"agree": 3, "disagree": 0}, "on_each_pair's_order": {"agree": 0, "disagree": 0, "too_close_to_tell": 3}}, "all methods": {"on_each_member's_sign": {"agree": 0, "disagree": 2, "too_close_to_tell": 1}, "on_each_pair's_order": {"agree": 0, "disagree": 1, "too_close_to_tell": 2}}, "HSE06-D3(BJ) against r²SCAN+rVV10": {"on_each_member's_sign": {"agree": 3, "disagree": 0}, "on_each_pair's_order": {"agree": 0, "disagree": 0, "too_close_to_tell": 3}, "mean_difference": 0.00333, "mean_absolute_difference_as_percent_of_the_mean_size": 11.4, "mean_absolute_difference_in_changes_between_members_as_percent_of_their_mean_size": null}, "rev-vdW-DF2 against r²SCAN+rVV10": {"on_each_member's_sign": {"agree": 3, "disagree": 0}, "on_each_pair's_order": {"agree": 0, "disagree": 0, "too_close_to_tell": 3}, "mean_difference": 0.00667, "mean_absolute_difference_as_percent_of_the_mean_size": 4.5, "mean_absolute_difference_in_changes_between_members_as_percent_of_their_mean_size": null}, "RPBE against r²SCAN+rVV10": {"on_each_member's_sign": {"agree": 0, "disagree": 2, "too_close_to_tell": 1}, "on_each_pair's_order": {"agree": 0, "disagree": 0, "too_close_to_tell": 3}, "mean_difference": 0.21, "mean_absolute_difference_as_percent_of_the_mean_size": 143.2, "mean_absolute_difference_in_changes_between_members_as_percent_of_their_mean_size": null}}}, {"quantity": "the reaction energy, in eV", "methods_and_checks": ["Plane-wave PAW DFT on slabs in VASP 6.6.1, with no zero-point terms. A learned potential proposed the structures, r²SCAN+rVV10 converged them, and any other method is a single point on those. This sort of step missed our check against measurements. Against 2 measured activation energies of water's and methanol's sticking on Si(001), with zero-point terms added, r²SCAN+rVV10 was off by 0.45 eV on average (123% of their mean size), and too low in each. On the same structures the error was 0.27 eV (74%) in HSE06-D3(BJ), 0.33 eV (92%) in rev-vdW-DF2, 0.15 eV (40%) in RPBE. An apparent activation energy of sticking is only a rough measure of the saddle's energy from the gas. No precursor was checked. These checks, and any counts of repeated searches, are from calculations in our DFT code, another code. On our DFT code's structures for 81 cases, VASP's barriers and energies differed from that code's by a mean 0.016 eV in r²SCAN+rVV10 (1.4% of their mean size), by 0.009 eV or less in HSE06-D3(BJ) and RPBE (under 1%), and by 0.031 eV in rev-vdW-DF2 (3%). In the 38 quickest of 64 cases that were repeated whole, r²SCAN+rVV10's values differed by a median 0.013 eV (1%). But three of those searches ended with another path or site, and had values up to fourfold, or 1.5 eV, apart. RPBE has no dispersion term, so can put a state that dispersion binds, as it does a large adsorbed molecule, far too high. The methods' agreement is therefore also counted without it."], "members": [{"member": "H₂O", "r²SCAN+rVV10": 1.09, "HSE06-D3(BJ)": 1.15, "rev-vdW-DF2": 1.06, "RPBE": 1.43}, {"member": "H₂S", "r²SCAN+rVV10": 1.41, "HSE06-D3(BJ)": 1.36, "rev-vdW-DF2": 1.32, "RPBE": 1.73}, {"member": "NH₃", "r²SCAN+rVV10": 1.57, "HSE06-D3(BJ)": 1.57, "rev-vdW-DF2": 1.48, "RPBE": 1.88}], "agreement": {"margin": 0.03, "all methods but RPBE": {"on_each_member's_sign": {"agree": 3, "disagree": 0}, "on_each_pair's_order": {"agree": 3, "disagree": 0}}, "all methods": {"on_each_member's_sign": {"agree": 3, "disagree": 0}, "on_each_pair's_order": {"agree": 3, "disagree": 0}}, "HSE06-D3(BJ) against r²SCAN+rVV10": {"on_each_member's_sign": {"agree": 3, "disagree": 0}, "on_each_pair's_order": {"agree": 3, "disagree": 0}, "mean_difference": 0.00333, "mean_absolute_difference_as_percent_of_the_mean_size": 2.7, "mean_absolute_difference_in_changes_between_members_as_percent_of_their_mean_size": 22.9}, "rev-vdW-DF2 against r²SCAN+rVV10": {"on_each_member's_sign": {"agree": 3, "disagree": 0}, "on_each_pair's_order": {"agree": 3, "disagree": 0}, "mean_difference": -0.07, "mean_absolute_difference_as_percent_of_the_mean_size": 5.2, "mean_absolute_difference_in_changes_between_members_as_percent_of_their_mean_size": 12.5}, "RPBE against r²SCAN+rVV10": {"on_each_member's_sign": {"agree": 3, "disagree": 0}, "on_each_pair's_order": {"agree": 3, "disagree": 0}, "mean_difference": 0.323, "mean_absolute_difference_as_percent_of_the_mean_size": 23.8, "mean_absolute_difference_in_changes_between_members_as_percent_of_their_mean_size": 6.3}}}]}